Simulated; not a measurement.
{"formula": "SrY3Co", "space_group": "Pm-3m", "property": "orbital make-up of the electronic states", "method": {"name": "r²SCAN, with Löwdin's projections of the states", "program": "our DFT code", "known_error": "In our tests on 61 crystals, our DFT code and VASP agreed within 0.05 eV on a centre and 1 point on a share nine times in ten, but another choice of orbitals often changes a share by 10 to 60% of itself, and typically moves a centre by 0.1 eV, or by 0.3 for an early metal's d and 0.7 for a metal's p."}, "notes": ["Our DFT code projects the states on free atoms' orbitals, made orthogonal by Löwdin's method, and our own script averages over energy, so counts and shares are approximate.", "A shell's centre is the mean energy of the middle 80% of its filled states, over all its element's atoms, and its marks are the means around their 10% and 90% points. Its count includes its share of the bonds, so a formally empty shell has one too.", "Energies are from the Fermi level, and states are counted down to −12 eV, or −17 for Y 4d. A shell may have gaps between its marks, so its centre is a mean and needn't be a level. Weight in a distant band can pull a mark far out, and the centre too.", "Densities of states are of both spins, and are converged to about 5%, except beside narrow peaks and in dips. Those at the Fermi level are averaged over about 0.1 eV, so beside a steep edge they take in its tail.", "The rest of the states lies in shells that aren't named, such as most elements' outer s, or in no orbital, as between the atoms. Most metals' empty p shells aren't projected on, so their neighbours' counts and shares take in part of that weight.", "The empty d shell of Sr is projected on for the shares, and not for the counts.", "The d shells of Sr and Y are wide enough to take in part of the neighbours' states, so their weight in the filled states and at the Fermi level can be too high.", "The remaining notes are on the crystal's structure and ground state.", "r²SCAN puts the magnetic metals Cr, Fe and Co too low in energy beside many of their compounds, so one that has been made can seem unstable, most of all where that element is among its competing phases.", "r²SCAN can give a metal moments that are too large, or that the real one lacks, and can choose the wrong order."], "values": {"filled_shells": {"Y 4d": {"electrons_per_atom": 2.1, "centre_eV": -1.34, "lower_mark_eV": -2.5, "upper_mark_eV": -0.2}, "Co 3d": {"electrons_per_atom": 8.0, "centre_eV": -1.93, "lower_mark_eV": -2.5, "upper_mark_eV": -1.2}}, "states_at_the_fermi_level_per_eV_per_atom": 0.95, "mean_states_per_eV_per_atom_in_ranges_from_the_fermi_level": {"−1.5 to 0 eV": 0.93, "−0.3 to 0 eV": 0.88, "0 to 0.3 eV": 1.21, "0 to 1.5 eV": 1.39}, "shares_at_the_fermi_level_percent": {"Y 4d": 60, "Sr 4d": 22, "Co 3d": 5, "the rest": 13}, "states_at_the_fermi_level_per_eV_per_atom_of_its_element": {"Sr 4d": 1.04, "Y 4d": 0.96, "Co 3d": 0.23}}, "structure": {"cell": {"a": 5.417}, "sites": [["Sr", "1a", 0, 0, 0], ["Y", "3c", 0, 0.5, 0.5], ["Co", "1b", 0.5, 0.5, 0.5]], "relaxed_in": "r²SCAN", "starting_structure": "a calculated one from the Alexandria database"}, "ground_state": {"method": "r²SCAN", "program": "our DFT code", "energy_above_hull_meV_per_atom": 97, "magnetic_order": "antiferromagnetic"}, "notes_on_the_results": {"notes": ["Within 1.5 eV of the Fermi level the density of states, per eV and atom and averaged over about 0.1 eV, is highest (2.35) at the lower end of that range. Within 1.5 eV of the Fermi level it is lowest (0.63) at −0.75 eV."]}, "run_times": {"this_property": ["Our DFT code, r²SCAN single point with density of states, 4 runs (10 atoms, 6×6×6 k-mesh, 11×11×11 k-mesh for the density of states, spin-polarised): 14 to 27 s each on 16 vCPUs (AMD EPYC), summing to 78 s.", "Of these, the runs added for the analysis of the shells (methods run: r²SCAN) used 7.7 vCPU-minutes.", "Of these, the runs added for the analysis of the Fermi level (methods run: r²SCAN) used 13 vCPU-minutes.", "A calculation may also rest on runs that weren't added for it."]}}